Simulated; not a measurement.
{"formula": "Mg6Sn2Ge", "space_group": "Immm", "property": "Bader charges", "method": {"name": "r²SCAN, with Bader's analysis of the density", "program": "our DFT code", "known_error": "In our tests on over 100 crystals, our DFT code's and VASP's mean charges of an element differed by 0.01 e in the median, and by about 0.3 e at most, in perchlorates, where our DFT code's match a calculation with all the electrons."}, "notes": ["A Bader charge is not an oxidation state: in a salt it's usually smaller, and in an alloy it also counts how the atoms share the space.", "Our own script averages the atoms' charges, and gives any maximum of the density on a bond between two like atoms of a non-metal or metalloid to those atoms.", "The values leave out spin–orbit coupling.", "The remaining notes are on the crystal's structure and ground state.", "With spin–orbit coupling a gap in r²SCAN is usually too narrow, so it needn't be nearer the real one than the gap without."], "caution": "The crystal's structure or ground state is in some doubt; see the notes after the results.", "values": {"mean_charges_e": {"Mg": 1.53, "Sn": -3.03, "Ge": -3.09}, "mean_basin_volumes_Å3": {"Mg": 7.9, "Sn": 59.5, "Ge": 52.6}}, "structure": {"cell": {"a": 4.691, "b": 6.639, "c": 14.049}, "sites": [["Mg", "4g", 0, 0.2618, 0], ["Mg", "8l", 0, 0.2435, 0.3393], ["Sn", "4i", 0, 0, 0.1662], ["Ge", "2c", 0.5, 0.5, 0]], "relaxed_in": "r²SCAN", "starting_structure": "a calculated one from the Alexandria database"}, "ground_state": {"method": "r²SCAN", "program": "our DFT code", "energy_above_hull_meV_per_atom": 9, "magnetic_order": "none"}, "notes_on_the_results": {"notes": ["The remaining notes are on the crystal's structure and ground state.", "In r²SCAN, a gap as narrow as this crystal's is often half the real one, or less."]}, "run_times": {"this_property": ["Our DFT code, r²SCAN single point with Bader charges (9 atoms, 200 k-points): 15 s on 4 vCPUs (AMD EPYC)."]}}